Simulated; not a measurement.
{"formula": "ScRuPdZn", "space_group": "Pmmm", "property": "Bader charges", "method": {"name": "r²SCAN, with Bader's analysis of the density", "program": "our DFT code", "known_error": "In our tests on over 100 crystals, our DFT code's and VASP's mean charges of an element differed by 0.01 e in the median, and by about 0.3 e at most, in perchlorates, where our DFT code's match a calculation with all the electrons."}, "notes": ["A Bader charge is not an oxidation state: in a salt it's usually smaller, and in an alloy it also counts how the atoms share the space.", "Our own script averages the atoms' charges, and gives any maximum of the density on a bond between two like atoms of a non-metal or metalloid to those atoms.", "Electrons between the atoms, as in an electride, count as an atom's unless the density has a maximum there."], "values": {"mean_charges_e": {"Sc": 1.55, "Ru": -0.87, "Pd": -0.86, "Zn": 0.18}, "mean_basin_volumes_Å3": {"Sc": 9.6, "Ru": 19.3, "Pd": 18.6, "Zn": 12.6}}, "structure": {"cell": {"a": 3.305, "b": 4.208, "c": 4.318}, "sites": [["Sc", "1a", 0, 0, 0], ["Ru", "1f", 0.5, 0.5, 0], ["Pd", "1d", 0.5, 0, 0.5], ["Zn", "1g", 0, 0.5, 0.5]], "relaxed_in": "r²SCAN", "starting_structure": "a calculated one from the Alexandria database"}, "ground_state": {"method": "r²SCAN", "program": "our DFT code", "energy_above_hull_meV_per_atom": 6, "magnetic_order": "none"}, "run_times": {"this_property": ["Our DFT code, r²SCAN single point with Bader charges (4 atoms, 3,388 k-points): 34 s on 4 vCPUs (AMD EPYC)."]}}